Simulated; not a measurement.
{"formula": "La2AlN3", "space_group": "C2/c", "property": "spin–orbit splittings at the band edges", "method": {"name": "r²SCAN with spin–orbit coupling", "program": "dft", "known_error": "In our tests on 11 semiconductors with no atom heavier than tellurium, r²SCAN's split-off energies were typically 5% under the measured ones (in Carrier and Wei, arXiv:cond-mat/0403409), while its gaps are usually too narrow, and its spin splittings have had only one test against measurement (Sakano et al., arXiv:1205.3005)."}, "notes": ["The bands, and so the gap, were made self-consistent with spin–orbit coupling, with no atom moved.", "The crystal has an inversion, which with time reversal keeps every level twofold, so no band's spins are split.", "Coordinates of k are in the reciprocal axes of the conventional cell.", "The remaining notes are on the crystal's structure and ground state.", "The gap in r²SCAN is typically 20 to 30% too narrow, by our tests."], "values": {"r²SCAN_gap_without_the_coupling_eV": 2.05, "r²SCAN_gap_with_the_coupling_eV": 2.04, "valence_top_at": "near k = (0, 0.71, 0)", "conduction_bottom_at": "zone-boundary point k = (0, 1, 0)", "valence_spin_splitting_meV": 0, "valence_spin_splitting_coefficient_α_eV_Å": 0, "conduction_spin_splitting_meV": 0, "conduction_spin_splitting_coefficient_α_eV_Å": 0}, "structure": {"cell": {"a": 5.668, "b": 10.857, "c": 11.972, "beta": 92.86}, "sites": [["La", "8f", 0.2434, 0.1053, 0.425], ["La", "8f", 0.2438, 0.206, 0.8502], ["Al", "8f", 0.2363, 0.4994, 0.3347], ["N", "4e", 0, 0.5855, 0.25], ["N", "4e", 0, 0.9995, 0.25], ["N", "8f", 0.178, 0.3285, 0.369], ["N", "8f", 0.2213, 0.0984, 0.0341]], "relaxed_in": "r²SCAN", "starting_structure": "a calculated one from the Alexandria database"}, "ground_state": {"method": "r²SCAN", "program": "dft", "energy_above_hull_meV_per_atom": 0, "magnetic_order": "none"}, "notes_on_the_results": {"notes": ["Without the coupling, the conduction edge at the zone-boundary point k = (0, 1, 0) has three levels within 152 meV. With it, the second pair of levels there lies 39 meV higher than the first, and the third 154 meV higher. The closest fit to one threefold level has a split-off energy of 13 meV. That doesn't count as a value, since they may be unrelated f levels of La.", "Without the coupling, the valence edge isn't a threefold level that lies clear of the other bands, so it gets no split-off energy."]}, "run_times": {"this_property": ["r²SCAN+SOC single point with band energies (24 atoms, 30 k-points, with a search for the band edges over many further k-points): 47 s on 16 vCPUs (AMD EPYC)."]}}